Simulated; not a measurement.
{"formula": "CsAgF3", "space_group": "I4/mcm", "property": "phonon spectrum", "method": {"name": "harmonic phonons by finite displacements in r²SCAN", "program": "The DFT code for the forces and phonopy 4.13 for the interpolation, with our own scripts for the force constants and sums", "known_error": "In our tests of r²SCAN on magnetic insulators, mostly with a U, the highest optical frequency at Γ, without any longitudinal shift, was typically 1% from the measured one and at worst 35% (17 crystals), and the entropy, which lacks the spins' part, up to 22% too low (4)."}, "notes": ["The force constants are from frozen waves at 4 distinct wavevectors, on a superlattice that is at least 12 Å across.", "The sums over the modes are given whether or not the crystal survives to each temperature, and leave out anharmonicity, thermal expansion and the spins' part.", "An instability between the calculated wavevectors could be missed, as could a weak one to a uniform strain.", "The Debye temperature is that of a Debye spectrum with the same mean frequency, and can lie far from the usual one, which rests on the sound waves.", "The dispersion's lines are in the reciprocal axes of the conventional cell, and run from Γ up to the wave that doubles the primitive cell. A point with * is interpolated, which is least sure for the lowest branches, and can make a real mode imaginary. Without the LO–TO splitting, its longitudinal modes may be too low at ζ = 0, and any interpolated point is less sure.", "Wavevectors q are in the reciprocal axes of the conventional cell.", "The remaining notes are on the crystal's structure and ground state.", "r²SCAN can choose the wrong magnetic order, or give one to a crystal that really has none."], "caution": "Some of these results are doubtful; see the notes after them.", "values": {"has_imaginary_modes": false, "highest_frequency_cm-1": 435, "optical_frequencies_at_gamma_cm-1": [68, 68, 72, 81, 81, 81, 100, 100, 109, 127, 127, 152, 156, 166, 166, 181, 181, 188, 188, 190, 215, 271, 302, 348, 421, 421, 435], "frequencies_at_zone_boundary_cm-1": {"q = (1/2, 0, 1/2)": [53, 53, 56, 56, 68, 68, 92, 92, 100, 100, 121, 121, 126, 126, 141, 141, 172, 172, 176, 176, 189, 189, 214, 214, 326, 326, 384, 384, 426, 426], "q = (1/2, 1/2, 0)": [55, 56, 60, 62, 62, 68, 68, 81, 86, 103, 110, 122, 126, 135, 140, 154, 168, 174, 174, 188, 189, 207, 223, 223, 258, 313, 333, 421, 427, 434], "q = (0, 0, 1)": [59, 59, 61, 63, 63, 73, 77, 77, 83, 115, 120, 120, 123, 123, 160, 169, 169, 176, 176, 184, 187, 187, 195, 250, 257, 302, 339, 421, 421, 434]}, "dispersion_cm-1": {"(ζ, 0, 0)": {"ζ = 0": [0, 0, 0, 68, 68, 72, 81, 81, 81, 100, 100, 109, 127, 127, 152, 156, 166, 166, 181, 181, 188, 188, 190, 215, 271, 302, 348, 421, 421, 435], "ζ = 1/2*": [40, 43, 63, 63, 68, 69, 75, 86, 95, 102, 108, 111, 114, 137, 140, 155, 174, 175, 175, 185, 187, 188, 206, 234, 276, 320, 328, 420, 421, 434], "ζ = 1": [59, 59, 61, 63, 63, 73, 77, 77, 83, 115, 120, 120, 123, 123, 160, 169, 169, 176, 176, 184, 187, 187, 195, 250, 257, 302, 339, 421, 421, 434]}, "(ζ, ζ, 0)": {"ζ = 0": [0, 0, 0, 68, 68, 72, 81, 81, 81, 100, 100, 109, 127, 127, 152, 156, 166, 166, 181, 181, 188, 188, 190, 215, 271, 302, 348, 421, 421, 435], "ζ = 1/4*": [30, 32, 54, 64, 67, 70, 77, 77, 93, 101, 106, 111, 120, 130, 145, 153, 171, 172, 174, 189, 189, 195, 203, 219, 268, 320, 333, 421, 421, 435], "ζ = 1/2": [55, 56, 60, 62, 62, 68, 68, 81, 86, 103, 110, 122, 126, 135, 140, 154, 168, 174, 174, 188, 189, 207, 223, 223, 258, 313, 333, 421, 427, 434]}, "(0, 0, ζ)": {"ζ = 0": [0, 0, 0, 68, 68, 72, 81, 81, 81, 100, 100, 109, 127, 127, 152, 156, 166, 166, 181, 181, 188, 188, 190, 215, 271, 302, 348, 421, 421, 435], "ζ = 1/2*": [41, 41, 65, 65, 68, 69, 78, 78, 112, 114, 114, 116, 127, 130, 130, 167, 167, 176, 177, 177, 187, 187, 188, 221, 298, 328, 384, 399, 424, 424], "ζ = 1": [59, 59, 61, 63, 63, 73, 77, 77, 83, 115, 120, 120, 123, 123, 160, 169, 169, 176, 176, 184, 187, 187, 195, 250, 257, 302, 339, 421, 421, 434]}}, "density_of_states": {"bin_width_cm-1": 25, "percent_of_modes": [0, 3, 17, 8, 13, 9, 10, 13, 5, 1, 1, 1, 4, 3, 1, 1, 6, 4]}, "mean_frequency_cm-1": 175, "mean_frequency_by_element_cm-1": {"Cs": 67, "Ag": 153, "F": 218}, "debye_temperature_of_the_mean_frequency_K": 335, "widest_gap_cm-1": 0, "zero_point_energy_meV_per_atom": 32.5, "vibrational_free_energy_meV_per_atom": {"50 K": 32, "100 K": 27, "200 K": 6, "298 K": -26, "600 K": -165, "1000 K": -409}, "vibrational_entropy_J_per_K_mol_atoms": {"50 K": 4.9, "100 K": 13.3, "200 K": 26.4, "298 K": 35.3, "600 K": 52.0, "1000 K": 64.6}, "isochoric_heat_capacity_J_per_K_mol_atoms": {"50 K": 8.6, "100 K": 15.8, "200 K": 21.3, "298 K": 23.1, "600 K": 24.4, "1000 K": 24.8}, "isochoric_specific_heat_at_298_K_J_per_g_K": 0.388, "mean_on_site_force_constant_N_per_m": {"Cs": 38, "Ag": 218, "F": 66}, "rms_displacement_along_one_axis_at_298_K_Å": {"Cs": 0.126, "Ag": 0.095, "F": 0.137}, "rms_displacement_along_one_axis_at_0_K_Å": {"Cs": 0.045, "Ag": 0.039, "F": 0.072}, "rms_displacement_by_axis_at_298_K_Å": {"Cs": {"c": 0.122, "perpendicular to c": 0.128}, "Ag": {"c": 0.085, "perpendicular to c": 0.1}, "F": {"c": 0.132, "perpendicular to c": 0.139}}}, "measured": ["Measured: highest zone-centre phonon 477 cm⁻¹ (tetragonal distorted perovskite, powder, 300 K, Raman)."], "structure": {"cell": {"a": 6.451, "c": 8.585}, "sites": [["Cs", "4a", 0, 0, 0.25], ["Ag", "4d", 0, 0.5, 0], ["F", "4b", 0, 0.5, 0.25], ["F", "8h", 0.2279, 0.7279, 0]], "relaxed_in": "r²SCAN", "starting_structure": "a measured one from the Crystallography Open Database"}, "ground_state": {"method": "r²SCAN", "program": "dft", "energy_above_hull_meV_per_atom": 0, "magnetic_order": "antiferromagnetic"}, "notes_on_the_results": {"notes": ["With so small a gap the electrons are smeared by 0.15 eV, as a metal's are, which can put some of them across it.", "The band gap in r²SCAN is too small for Born charges, so the LO–TO splitting is left out near Γ, and the top of each band of modes may be too low. So may the highest frequency, and any gap between the bands may be too wide or not be real.", "The zone's boundary is listed only where a wave doubles the cell. The softest mode there has 73% of its kinetic energy on Cs, 15% on Ag and 11% on F, and moves the atoms mostly perpendicular to c. Cs moves furthest.", "The spectrum has no gap wider than 6 cm⁻¹.", "The forces are those of its calculated antiferromagnetic order at 0 K.", "The remaining notes are on the crystal's structure and ground state.", "Without a U, the gap in r²SCAN of a compound with moments on an open d shell can be several times too narrow."]}, "run_times": {"this_property": ["r²SCAN single point, 26 runs (spin-polarised): from 21 s (20 atoms, 256 k-points) to 2.3 min (40 atoms, 128 k-points) on 16 vCPUs (AMD EPYC), summing to 38 min.", "phonopy, phonon spectrum and thermal properties from given force constants (10 atoms): 2 s on 4 vCPUs (AMD EPYC).", "phonopy, phonon density of states from given force constants (10 atoms): 2 s on 4 vCPUs (AMD EPYC).", "phonopy, phonon dispersion from given force constants (10 atoms): 2 s on 4 vCPUs (AMD EPYC).", "Together these used 10 vCPU-hours."]}}